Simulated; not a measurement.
{"formula": "PrHI2", "space_group": "R3m", "property": "band gap", "method": {"name": "HSE06, without phonons or spin–orbit coupling, but for the values that name the coupling", "program": "our DFT code", "known_error": "In our tests on six semiconductors with 4f electrons in the core, HSE06's gap was narrower than the measured one, mostly an edge of absorption, by 0.35 eV on average and by up to 0.6."}, "notes": ["HSE06's band edges were sought on its k-mesh, at points where the ground state's bands lie at or near their edges, and where its own levels pointed to a narrower gap. So a place that symmetry doesn't fix is usually taken from those bands, and is only rough.", "Real 4f levels can lie within the gap, and absorb light below it.", "Coordinates of k are in the reciprocal axes of the conventional cell.", "The remaining notes are on the crystal's structure and ground state.", "Pr is calculated as trivalent, with its 4f electrons held in the core, so their moment and levels are left out. Its PAW file is pslibrary's, regenerated with an added f projector that was set by agreement with VASP.", "The ground state's values with spin–orbit coupling are our DFT code's without it, plus the changes that VASP finds in r²SCAN, since our DFT code can't add it with our PAW files that hold 4f electrons in the core."], "caution": "The crystal's structure or ground state is in some doubt; see the notes after the results.", "structure": {"cell": {"a": 4.147, "c": 23.381}, "sites": [["Pr", "3a", 0, 0, 0], ["H", "3a", 0, 0, 0.3333], ["I", "3a", 0, 0, 0.5736], ["I", "3a", 0, 0, 0.7597]], "relaxed_in": "r²SCAN+rVV10", "starting_structure": "a calculated one from the Open Quantum Materials Database"}, "values": {"band_gap_eV": 3.65, "gap_type": "indirect", "valence_top_at": "zone-boundary point k = (0, 0, 1.5)", "conduction_bottom_at": "near k = (0.13, 0.12, 0)", "least_direct_gap_eV": 3.92, "least_direct_gap_at": "zone-boundary point k = (0, 0, 1.5)", "band_gap_with_spin_orbit_eV": 3.49, "least_direct_gap_with_spin_orbit_eV": 3.76}, "ground_state": {"method": "r²SCAN+rVV10", "program": "our DFT code", "energy_above_hull_meV_per_atom": 0, "band_gap_eV": 3.2, "band_gap_with_spin_orbit_eV": 3.05, "magnetic_order_without_4f_moments": "none"}, "notes_on_the_results": {"notes": ["The gap with spin–orbit coupling is HSE06's, less the 0.16 eV that the coupling takes from the gap in VASP's r²SCAN on this structure. That is only an estimate, and may be too wide, since VASP's band edges weren't searched for. The least direct gap with it is estimated in the same way. The coupling can't be added in our DFT code, since our PAW files with 4f electrons in the core are only scalar-relativistic.", "The remaining notes are on the crystal's structure and ground state.", "The ground state's band edges weren't searched for again with spin–orbit coupling, so its gap with that may be too wide."]}, "run_times": {"this_property": ["Our DFT code, HSE06 single point with band energies (4 atoms, 49 k-points, bands at 4 k-points): 32 s on 16 vCPUs (Intel Xeon)."]}}